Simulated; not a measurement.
{"formula": "Sr2In5Ga3", "space_group": "P-4m2", "property": "Bader charges", "method": {"name": "r²SCAN, with Bader's analysis of the density", "program": "our DFT code", "known_error": "In our tests on over 100 crystals, our DFT code's and VASP's mean charges of an element differed by 0.01 e in the median, and by about 0.3 e at most, in perchlorates, where our DFT code's match a calculation with all the electrons."}, "notes": ["Sites are numbered by element in the order of the structure's list, and are given only where an element's atoms differ by 0.05 e or more.", "A Bader charge is not an oxidation state: in a salt it's usually smaller, and in an alloy it also counts how the atoms share the space.", "Our own script averages the atoms' charges, and gives any maximum of the density on a bond between two like atoms of a non-metal or metalloid to those atoms.", "Electrons between the atoms, as in an electride, count as an atom's unless the density has a maximum there."], "structure": {"cell": {"a": 4.75, "c": 11.53}, "sites": [["Sr", "2g", 0, 0.5, 0.2678], ["In", "1a", 0, 0, 0], ["In", "1b", 0.5, 0.5, 0], ["In", "1c", 0.5, 0.5, 0.5], ["In", "2g", 0, 0.5, 0.8489], ["Ga", "1d", 0, 0, 0.5], ["Ga", "2g", 0, 0.5, 0.6197]], "relaxed_in": "r²SCAN", "starting_structure": "a calculated one from the Alexandria database"}, "values": {"mean_charges_e": {"Sr": 1.41, "In": -0.31, "Ga": -0.43}, "charges_of_unlike_sites_e": {"In1": -0.22, "In2": -0.23, "In3": -0.18, "In4": -0.45, "Ga1": -0.31, "Ga2": -0.49}, "mean_basin_volumes_Å3": {"Sr": 21.6, "In": 28.9, "Ga": 24.2}}, "ground_state": {"method": "r²SCAN", "program": "our DFT code", "energy_above_hull_meV_per_atom": 24, "magnetic_order": "none"}, "run_times": {"this_property": ["Our DFT code, r²SCAN single point with Bader charges (10 atoms, 384 k-points): 44 s on 4 vCPUs (AMD EPYC)."]}}